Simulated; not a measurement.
{"formula": "SrScIn4O8", "space_group": "R3m", "property": "Bader charges", "method": {"name": "r²SCAN, with Bader's analysis of the density", "program": "our DFT code", "known_error": "In our tests on over 100 crystals, our DFT code's and VASP's mean charges of an element differed by 0.01 e in the median, and by about 0.3 e at most, in perchlorates, where our DFT code's match a calculation with all the electrons."}, "notes": ["Sites are numbered by element in the order of the structure's list, and are given only where an element's atoms differ by 0.05 e or more.", "A Bader charge is not an oxidation state: in a salt it's usually smaller, and in an alloy it also counts how the atoms share the space.", "Our own script averages the atoms' charges, and gives any maximum of the density on a bond between two like atoms of a non-metal or metalloid to those atoms.", "Electrons between the atoms, as in an electride, count as an atom's unless the density has a maximum there."], "values": {"mean_charges_e": {"Sr": 1.59, "Sc": 2.11, "In": 1.78, "O": -1.35}, "charges_of_unlike_sites_e": {"In1": 1.49, "In2": 1.88, "O1": -1.34, "O2": -1.31, "O3": -1.35, "O4": -1.38}, "mean_basin_volumes_Å3": {"Sr": 18.3, "Sc": 8.7, "In": 14.2, "O": 14.9}}, "structure": {"cell": {"a": 6.628, "c": 16.028}, "sites": [["Sr", "3a", 0, 0, 0], ["Sc", "3a", 0, 0, 0.3729], ["In", "3a", 0, 0, 0.752], ["In", "9b", 0.1655, 0.8345, 0.2101], ["O", "3a", 0, 0, 0.1453], ["O", "3a", 0, 0, 0.6145], ["O", "9b", 0.1504, 0.8496, 0.4628], ["O", "9b", 0.1937, 0.8063, 0.9575]], "relaxed_in": "r²SCAN", "starting_structure": "a calculated one from the Alexandria database"}, "ground_state": {"method": "r²SCAN", "program": "our DFT code", "energy_above_hull_meV_per_atom": 116, "magnetic_order": "none"}, "notes_on_the_results": {"notes": ["The remaining notes are on the crystal's structure and ground state.", "The ground state's Fermi level lies about 2.0 eV above a gap of about 1.4 eV, with 1 electron between them for every 14 atoms, and about 0.5 eV below a gap of about 0.7 eV, with 1 hole between them for every 14 atoms."]}, "run_times": {"this_property": ["Our DFT code, r²SCAN single point with Bader charges (14 atoms, 432 k-points): 30 s on 4 vCPUs (AMD EPYC)."]}}